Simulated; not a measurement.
{"formula": "NiPS3", "space_group": "C2/m", "property": "relaxed structure and ground state", "method": {"name": "PBE+D3", "program": "dft", "in_general": "The crystal is relaxed with density functional theory in a plane-wave PAW code, using PBE+D3, with spin. That is PBE, a GGA functional, with the D3(BJ) correction for dispersion forces. DFT starts from a learned potential's guess (PET-MAD or PET-OMat) where that lies near the starting structure, and from the starting structure too where the guess goes far. A few collinear magnetic orders are tried wherever a moment survives, and the relaxation keeps the starting symmetry unless such an order lowers it. All this is at 0 K, for perfectly ordered crystals, without zero-point energy, spin–orbit coupling or a Hubbard U."}, "caution": "Some of these results are doubtful; see the notes after them.", "values": {"volume_Å3_per_atom": 17.65, "density_g_per_cm3": 3.5, "formation_energy_eV_per_atom": -0.294, "band_gap_eV": 0.55, "least_direct_gap_eV": 0.72, "magnetic_order": "antiferromagnetic", "net_spin_moment_μB_per_formula_unit": 0.0, "largest_atomic_spin_moment_μB": 1.11}, "structure": {"cell": {"a": 5.754, "b": 9.97, "c": 6.432, "beta": 106.89}, "sites": [["Ni", "4g", 0, 0.1667, 0], ["P", "4i", 0.4414, 0, 0.8233], ["S", "4i", 0.232, 0, 0.2448], ["S", "8j", 0.2542, 0.3258, 0.2441]], "relaxed_in": "PBE+D3", "starting_structure": "a calculated one from the Materials Project", "before_relaxation": {"space_group": "C2/m", "cell": {"a": 5.82, "b": 10.084, "c": 6.896, "beta": 106.22}, "sites": [["Ni", "4g", 0, 0.1669, 0], ["P", "4i", 0.4448, 0, 0.8351], ["S", "4i", 0.2305, 0, 0.2293], ["S", "8j", 0.2492, 0.3271, 0.2292]]}}, "notes_on_the_results": {"notes": ["Relaxed NiPS₃: space group C2/m, 10 atoms in the primitive cell, 17.65 Å³ per atom, 3.50 g/cm³", "Neighbours: Ni has 6 S (2 at 2.40 and 4 at 2.41 Å) [NiS₆ octahedron, angles 85 to 97°]. P has 3 S at 2.05 Å and 1 P at 2.18 Å. S1 has 1 P at 2.05 Å and 2 Ni at 2.41 Å. S2 has 1 P at 2.05 Å and 2 Ni at 2.40 and 2.41 Å. The shortest Ni–Ni distance is 3.32 Å.", "The strongest bonds, judged by their lengths, form layers, and the shortest contact between those is P–S at 3.56 Å.", "Formation energy: −0.294 eV per atom, from ferromagnetic fcc Ni (space group Fm-3m), black P (space group Cmce; measured enthalpies usually start from red P or else from white P, which lies higher) and orthorhombic S₈ (space group Fddd).", "D3's coefficients for Ni aren't steady in this crystal. As its lengths go from 85% to 102%, their change moves D3's energy by 8.8 meV per atom, by the program s-dftd3. In our tests of HSE06+D3, crystals in which it moved by over 8 meV per atom typically came out 2% larger in volume than in r²SCAN+rVV10, and others 3% smaller. So this cell and its energy may be false.", "Magnetism: antiferromagnetic, with no net moment. Spins are opposed in 1/3 of the Ni–Ni pairs at 3.32 Å. The spins form (010) layers 1.7 to 3.3 Å apart, two up and two down. The moments within atomic spheres, whose radii are about 0.4 of each atom's shortest bond and so grow with it, are Ni ±1.11, S2 ±0.08 μB.", "This is the lowest state found from 18 collinear starts. On the structure relaxed from parallel spins, rougher runs with fewer k-points give the states these energies in meV per Ni, by the share of Ni–Ni pairs that are opposed: this order (1/3 at 3.33 Å, none at 6.46 Å, none at 7.26 Å and all at 7.27 Å), −117; 1/3 at 3.33 Å, 1/4 at 6.46 Å, all at 7.26 Å and none at 7.27 Å, −116; 1/3 at 3.33 Å, 3/4 at 6.46 Å, none at 7.26 Å and all at 7.27 Å, −114; 1/3 at 3.33 Å, all at 6.46 Å, all at 7.26 Å and none at 7.27 Å, −113; all at 3.33 Å, half at 6.46 Å, none at 7.26 Å and all at 7.27 Å, −103; parallel, 0. With each relaxed and with the full k-points, this state lies 121 meV per Ni below parallel spins. The list leaves out further states, from −102 up. In the list, the state at 0 is a metal.", "Band gap (PBE+D3): 0.55 eV, indirect. The least direct gap is 0.72 eV. That is in the zone of the magnetic cell, which is twice as large as the crystal's primitive cell and folds its bands."], "on_the_method": {"caveats": ["D3's coefficients for Ni aren't steady in this crystal. As its lengths go from 85% to 102%, their change moves D3's energy by 8.8 meV per atom, by the program s-dftd3. In our tests of HSE06+D3, crystals in which it moved by over 8 meV per atom typically came out 2% larger in volume than in r²SCAN+rVV10, and others 3% smaller. So this cell and its energy may be false.", "D3's coefficients change steeply with this crystal's size, which may have given it a false cell, energy, modulus or magnetic order."]}}, "run_times": {"this_calculation": ["PBE+D3 single point, 9 runs (10 atoms): from 5 s (180 k-points, light settings) to 17 s (180 k-points, spin-polarised, light settings) on 4 vCPUs (AMD EPYC), summing to 92 s.", "PBE+D3 single point, 13 runs (20 atoms, spin-polarised, light settings): from 5 s to 25 s (both of those: 90 k-points) on 16 vCPUs, summing to 2.0 min.", "PBE+D3 relaxation, 5 runs (spin-polarised): from 11 s (10 atoms, 245 k-points, 5 steps) to 27 s (10 atoms, 567 k-points, 2 steps) on 16 vCPUs, summing to 90 s.", "PBE+D3 single point with band energies, 3 runs (20 atoms, 120 k-points, spin-polarised): from 10 s (bands at 33 k-points) to 61 s (bands at 147 k-points) on 16 vCPUs, summing to 87 s.", "s-dftd3, D3 dispersion energies at several volumes (10 atoms): 1 s on 4 vCPUs (AMD EPYC).", "Together these used 85 vCPU-minutes."]}}